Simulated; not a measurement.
{"formula": "BaSrRhP", "space_group": "Amm2", "property": "optical response and colour of a metal", "method": {"name": "r²SCAN+rVV10", "program": "dft", "known_error": "In our tests on 21 metals, its reflectance near 633 nm missed the measured one by 4 percentage points in the median, but by 19 to 28 in copper, TiN and AuAl₂, and in an earlier test by 38 in VN."}, "notes": ["The spectrum is that of independent particles, without local fields or spin–orbit coupling. The free electrons' damping isn't calculated, but taken as 0.1 eV. The transitions between bands are smeared by 0.1 eV, and their lifetimes, which would smooth peaks and dips, are left out.", "A reflectance is a flat surface's at normal incidence, and the colour is that of its mirror reflection in daylight. They and ε are means over polarisations. The film is free-standing and has that mean ε, and the sunlight is AM1.5G. The sphere is far smaller than the wavelength, and a value for a range is a mean over photon energy."], "caution": "Some of these results are doubtful; see the notes after them.", "structure": {"cell": {"a": 4.543, "b": 4.72, "c": 9.896}, "sites": [["Ba", "2a", 0, 0, 0], ["Sr", "2b", 0.5, 0, 0.2981], ["Rh", "2a", 0, 0, 0.6977], ["P", "2b", 0.5, 0, 0.614]], "relaxed_in": "r²SCAN+rVV10", "starting_structure": "a calculated one from the Alexandria database"}, "values": {"unscreened_plasma_energy_of_free_electrons_eV": null, "polarisation_of_plasmon_and_onset": "none, as they are those of the mean ε", "lowest_plasmon_eV": null, "interband_onset_eV": null, "reflectance_percent": {"450 nm": 42, "550 nm": 46, "633 nm": 51, "650 nm": 50}, "permittivity_at_633_nm": {"ε1": 11, "ε2": 21}, "interband_ε2": {"0.5 eV": 8.2, "0.75 eV": 8.8, "1 eV": 4.9, "1.25 eV": 3.9, "1.5 eV": 11, "2 eV": 22, "3 eV": 10, "5 eV": 6.5}, "colour_CIELAB": {"L*": 74, "a*": 3, "b*": 6, "C*": 6}, "sunlight_absorbed_by_an_opaque_piece_percent": 57, "daylight_through_a_10_nm_film_percent": 27, "width_of_hyperbolic_range_eV": 0.0, "absorption_of_a_small_sphere_in_water_um2_per_um3": {"400 to 700 nm": 16, "700 to 1350 nm": 2.6}, "mean_interband_ε2_from_800_to_2500_nm": 6.9}, "ground_state": {"method": "r²SCAN+rVV10", "program": "dft", "energy_above_hull_meV_per_atom": 35, "magnetic_order": "none"}, "notes_on_the_results": {"notes": ["In this method it is a semimetal, whose few free carriers depend on how the Fermi level is smeared. Their plasma energy comes out about 0.9 eV (1.2 along a, 0.7 along b and 0.6 along c), which is too rough to count as a value, and the plasmon gets none either.", "Up to 8 eV, the mean ε₂ of the transitions between bands has local peaks of 8.6 at 0.7 eV, 22 at 2.0 eV and 8.4 at 3.8 eV. It is already over 1 at 0.3 eV, the lowest energy that is looked at, so no onset is given.", "At 633 nm, depending on the polarisation, it reflects 53% along a, 50% along b and 49% along c, a contrast of 4 points.", "Between 0.5 and 5 eV, a small sphere of it in water absorbs with its most prominent peak at 3.32 eV, where its cross-section for each volume is 39 μm² per μm³ and ε is 0.21 + 6.4i for the polarisation that absorbs most. By 5 eV that cross-section has risen further, to 58. The sphere's plasmon needs ε₁ near −3.5 and a small ε₂.", "From 5.34 eV to 6.96 eV, ε₁ is negative for one polarisation and positive for another, and that is the widest of several such stretches. But to count as hyperbolic it has to be larger in size than ε₂ in both, and no such range is 0.05 eV wide. Within that stretch it comes nearest at 6.00 eV, where ε is 0.74 + 5.2i along a, 1.2 + 4.6i along b and −0.97 + 3.5i along c.", "The remaining notes are on the crystal's structure and ground state.", "The ground state's bands, in r²SCAN+rVV10, touch or overlap only slightly, and that functional can close a real gap."]}, "run_times": {"this_property": ["r²SCAN+rVV10 single point with independent-particle optics (4 atoms, 640 k-points, 320-point k-mesh for the optics, 67 bands, k·p interpolation between the k-points): 71 s on 4 vCPUs (Intel Xeon)."]}}